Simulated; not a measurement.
{"formula": "Y2Pt7Ga12", "space_group": "P-6", "property": "Bader charges", "method": {"name": "r²SCAN, with Bader's analysis of the density", "program": "our DFT code", "known_error": "In our tests on over 100 crystals, our DFT code's and VASP's mean charges of an element differed by 0.01 e in the median, and by about 0.3 e at most, in perchlorates, where our DFT code's match a calculation with all the electrons."}, "notes": ["Sites are numbered by element in the order of the structure's list, and are given only where an element's atoms differ by 0.05 e or more.", "A Bader charge is not an oxidation state: in a salt it's usually smaller, and in an alloy it also counts how the atoms share the space.", "Our own script averages the atoms' charges, and gives any maximum of the density on a bond between two like atoms of a non-metal or metalloid to those atoms.", "Electrons between the atoms, as in an electride, count as an atom's unless the density has a maximum there.", "The values leave out spin–orbit coupling."], "structure": {"cell": {"a": 9.969, "c": 4.123}, "sites": [["Y", "1a", 0, 0, 0], ["Y", "1d", "1/3", "2/3", 0.5], ["Pt", "1e", "2/3", "1/3", 0], ["Pt", "3j", 0.0343, 0.4583, 0], ["Pt", "3k", 0.2399, 0.2298, 0.5], ["Ga", "3j", 0.1431, 0.7509, 0], ["Ga", "3j", 0.3694, 0.1914, 0], ["Ga", "3k", 0.0216, 0.2827, 0.5], ["Ga", "3k", 0.5335, 0.4126, 0.5]], "relaxed_in": "r²SCAN", "starting_structure": "a calculated one from the Alexandria database"}, "values": {"mean_charges_e": {"Y": 1.83, "Pt": -1.43, "Ga": 0.53}, "charges_of_unlike_sites_e": {"Pt1": -1.16, "Pt2": -1.37, "Pt3": -1.59, "Ga1": 0.41, "Ga2": 0.57, "Ga3": 0.5, "Ga4": 0.65}, "mean_basin_volumes_Å3": {"Y": 15.9, "Pt": 23.2, "Ga": 13.4}}, "ground_state": {"method": "r²SCAN", "program": "our DFT code", "energy_above_hull_meV_per_atom": 33, "magnetic_order": "none"}, "run_times": {"this_property": ["Our DFT code, r²SCAN single point with Bader charges (21 atoms, 300 k-points): 45 s on 16 vCPUs (Intel Xeon)."]}}